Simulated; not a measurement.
{"formula": "Zr2NiRuSb2", "space_group": "I-42d", "property": "electric field gradients and quadrupole couplings", "method": {"name": "r²SCAN", "program": "our DFT code", "known_error": "In our tests on 74 crystals, 83 quadrupole couplings of various elements lay typically 10% from the measured ones, and within 25% four times in five, though small ones can be far off."}, "notes": ["The gradients are for atoms at rest. Vzz is the tensor's principal value of largest size. A coupling is the size of eQVzz/h, for the isotope's tabulated quadrupole moment Q (Stone, IAEA, INDC(NDS)-0833, 2021).", "Spin–orbit coupling is left out, which can move the gradients at and beside Sb. In our tests it moved some heavy elements' by next to nothing, and Bi's in Bi₂Se₃ by over half.", "The gradient at Ni is less sure than the known error says. In our repeats of gradients over 0.3 × 10²¹ V/m² that passed our other checks, our DFT code's and VASP's sizes differed by over a quarter at 17 of 48 sites of Ni and 12 of 44 of Ir, against 4% of all others."], "caution": "Some of these results are doubtful; see the notes after them.", "values": {"sites": {"Zr": {"Vzz_1e21_V_per_m2": 3.41, "asymmetry": 0.84, "isotope": "91Zr", "quadrupole_coupling_size_MHz": 14.5, "highest_NQR_line_MHz": 3.94}, "Ni": {"Vzz_1e21_V_per_m2": -0.28, "asymmetry": 0.0, "isotope": "61Ni", "quadrupole_coupling_size_MHz": 1.1, "highest_NQR_line_MHz": 0.548}, "Ru": {"Vzz_1e21_V_per_m2": 0.59, "asymmetry": 0.0, "isotope": "101Ru", "quadrupole_coupling_size_MHz": 6.54, "highest_NQR_line_MHz": 1.96}, "Sb": {"Vzz_1e21_V_per_m2": -6.57, "asymmetry": 0.95, "Vzz_axis": "at 90° to its shortest bond (to Ni)", "isotope": "121Sb", "quadrupole_coupling_size_MHz": 86.3, "highest_NQR_line_MHz": 23.0}}}, "structure": {"cell": {"a": 6.215, "c": 12.415}, "sites": [["Zr", "8d", 0.2473, 0.25, 0.125], ["Ni", "4a", 0, 0, 0], ["Ru", "4b", 0, 0, 0.5], ["Sb", "8d", 0.7535, 0.25, 0.125]], "relaxed_in": "r²SCAN", "starting_structure": "a calculated one from the Open Quantum Materials Database"}, "ground_state": {"method": "r²SCAN", "program": "our DFT code", "energy_above_hull_meV_per_atom": 0, "magnetic_order": "none"}, "notes_on_the_results": {"notes": ["By Löwdin's projections, Sb's p orbital along the axis of Vzz holds 1.25 electrons, and the two across it 1.24 each on average. These counts move charge from anions to cations, so they compare only between sites with like neighbours, and to about 0.03 electron. In our tests an imbalance of under 0.2 electron followed the gradient poorly.", "Where the asymmetry is near 1, Vzz's sign and axis say little.", "The remaining notes are on the crystal's structure and ground state.", "Without spin–orbit coupling, a narrow gap in r²SCAN of a compound of Sb, Te, Hg or Tl can be too wide as well as too narrow."]}, "run_times": {"this_property": ["Our DFT code, r²SCAN single point with electric field gradients (12 atoms, 144 k-points): 17 s on 4 vCPUs (AMD EPYC).", "Our DFT code, r²SCAN single point (12 atoms, 144 k-points): 25 s on 4 vCPUs (AMD EPYC).", "Together these used 2.8 vCPU-minutes."]}}